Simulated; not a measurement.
{"formula": "Rb2KWS4", "space_group": "I-4", "property": "refractive index and optical absorption", "method": {"name": "r²SCAN+rVV10 by independent particles, moved to HSE06's gap, without excitons, local fields, phonons or spin–orbit coupling", "program": "dft", "known_error": "We have no test on magnets, and in our tests on 54 other crystals with direct gaps over 1.2 eV, it missed the refractive index measured below the gap by 3% on average."}, "notes": ["Spin–orbit coupling, which is left out, may change the gap and this spectrum.", "The onsets share the error of HSE06's gap. In our one test on a magnet of a 4d or 5d metal HSE06's gap was about 2 eV wider than the measured one, and in 44 magnetic insulators of 3d metals it missed by 0.7 eV on average.", "The remaining notes are on the crystal's structure and ground state.", "The magnetic orders were compared without spin–orbit coupling, which is strong on W, and can change which is lowest.", "r²SCAN+rVV10 can choose the wrong magnetic order, or give one to a crystal that really has none."], "caution": "Some of these results are doubtful; see the notes after them.", "structure": {"cell": {"a": 8.008, "c": 8.172}, "sites": [["Rb", "2a", 0, 0, 0], ["Rb", "2c", 0, 0.5, 0.25], ["K", "2b", 0, 0, 0.5], ["W", "2d", 0, 0.5, 0.75], ["S", "8g", 0.1604, 0.3247, 0.6048]], "relaxed_in": "r²SCAN+rVV10", "starting_structure": "a calculated one from the Alexandria database"}, "values": {"refractive_index_at_long_wavelengths": 2.07, "electronic_permittivity": 4.28, "refractive_index_at_589_nm": 1.94, "refractive_index_at_589_nm_by_polarisation": {"across c": 1.86, "along c": 2.09}, "birefringence_at_long_wavelengths": 0.01, "birefringence_at_589_nm": 0.229, "abbe_number": null, "onset_of_direct_absorption_at_1_per_μm_eV": 1.74, "onset_above_band_gap_eV": 0.91, "onset_of_direct_absorption_at_10_per_μm_eV": 1.85, "direct_absorption_at_589_nm_per_μm": 5.2, "efficiency_of_an_ideal_solar_cell_0.5_μm_thick_by_direct_absorption_percent": 12.4}, "ground_state": {"method": "r²SCAN+rVV10", "program": "dft", "energy_above_hull_meV_per_atom": 94, "magnetic_order": "antiferromagnetic"}, "notes_on_the_results": {"notes": ["Every transition is moved up by 0.70 eV, which makes the least direct gap 1.05 eV, as in HSE06. The band gap in HSE06 is 0.84 eV, and without phonons nothing is absorbed between the two.", "The transition across r²SCAN+rVV10's least direct gap is forbidden or nearly so: its Kane energy 2|p|²/m is under 0.01 eV. The first transition at that point whose mean Kane energy is 1 eV or more lies 3.00 eV higher.", "Direct absorption that is under 1 per μm, but can still matter in a thick piece, begins at the least direct gap of 1.05 eV.", "Some polarisation reaches 1 per μm at 1.13 eV, but from 1.18 to 1.72 eV none does, and only at 1.82 eV do they all. By axis, it is first reached at 1.82 eV across c and 1.13 eV along c. In between, the strongest absorption falls back to 0.01 per μm, at 1.67 eV.", "Up to 8 eV, the mean ε₂, smoothed by 0.1 eV, has 6 peaks, of which the lowest in energy and the most prominent are 2.0 at 1.9 eV, 5.4 at 4.9 eV, 4.1 at 5.9 eV and 5.1 at 7.5 eV.", "Light of 589 nm lies above the direct gap, so the index there is the real part of a complex one, which we haven't tested and which can change fast with the wavelength. The mean index doesn't rise from 656 nm to 486, where it is 2.36 and 1.96, so it has no Abbe number.", "Sunlight (AM1.5G) offers 52.5 mA/cm² above the band gap of 0.84 eV, of which a film 500 nm thick on a mirror, with no reflection at its front, absorbs 25.2 by direct transitions. With only the radiative loss of a perfect absorber with that gap, a film's efficiency would be 12.4%. That is as uncertain as the absorption near the edge.", "The shift exceeds the gap that it corrects, so the strength of the absorption near the edge is uncertain. Where that absorption is strong, the index is uncertain too, even at long wavelengths. In a magnet one shift for all transitions is crude, and those within an ion's own shell, which colour many such crystals, are missing. If p, d or f levels of W form a band edge, spin–orbit coupling mixes them, which can brighten a weak or forbidden transition, though not one that parity forbids, and can shrink the spread between polarisations.", "A weaker band lies below the main absorption, and the onset at 1 per μm may be either's.", "HSE06 can hold up moments and open a false gap in a compound of a 4d or 5d metal that is really a metal, as many ruthenates and molybdates are.", "The remaining notes are on the crystal's structure and ground state.", "Calculated moments can open a gap as narrow as this crystal's in one that is really a metal, as r²SCAN's do in TaSe₂, though a real gap may also be wider."]}, "run_times": {"this_property": ["HSE06 single point with band energies (16 atoms, 3×3×3 k-mesh, bands at 5 k-points, spin-polarised): 78 s on 16 vCPUs (Intel Xeon).", "HSE06 single point with band energies (16 atoms, 3×3×3 k-mesh, bands at 5 k-points, spin-polarised): 41 s on 32 vCPUs (Intel Xeon).", "PBEsol+U single point, 2 runs (16 atoms, 8 k-points, spin-polarised): 12 s each on 4 vCPUs (Intel Xeon).", "PBEsol+U search for the lowest filling of the orbitals (16 atoms, 8 k-points, spin-polarised, light settings): 57 s on 4 vCPUs (Intel Xeon).", "r²SCAN+rVV10 single point with independent-particle optics (16 atoms, 180 k-points, 45-point k-mesh for the optics, 166 bands, k·p interpolation between the k-points, spin-polarised): 73 s on 16 vCPUs (Intel Xeon).", "r²SCAN+rVV10 single point with independent-particle optics (16 atoms, 180 k-points, 1 k-point for the optics, 32 empty bands, spin-polarised): 61 s on 16 vCPUs (AMD EPYC).", "Together these used 84 vCPU-minutes."]}}